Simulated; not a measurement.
{"formula": "TlEuS2", "space_group": "R-3m", "property": "phonon-limited electrical resistivity", "method": {"name": "Harmonic phonons and their coupling to each spin's electrons by linear response in PBEsol, without spin–orbit coupling, and then the Boltzmann equation with the spins held in the ground state's order, whose result our own script scales to the converged plasma energies", "program": "dft", "known_error": "It leaves out magnons and disorder of the spins, and in our tests it gave 0.24 to 0.79 times the measured resistivities of seven magnets that are ordered at 300 K, and Fe's current a polarisation of 21%, against 77% measured in a film (arXiv:2412.20531), but no crystal in those tests has f electrons among its bands."}, "notes": ["The mesh of phonons stands for a supercell 16 Å wide.", "The resistivity that is given without an axis is the inverse of the conductivity's mean over directions, any mean free path is a mean too, and each plasma energy a root mean square.", "Magnons and disorder of the spins are left out. They add to the resistivity and mix the two spins' currents, the more so the nearer the ordering temperature is, which isn't calculated here. PBEsol treats the f electrons of Eu as ordinary band electrons, which is wrong where they are nearly localised. Spin–orbit coupling, which mixes the spins, is left out too, and may matter with Tl.", "A magnet's phonons are interpolated plainly, with no correction from the mesh for the Fermi surface, which can put λ a fifth or more off.", "These numbers are for spins that are held in order, which can itself make directions differ. If the real crystal orders only below 300 K, or not at all, then at 300 K its current isn't polarised, and any disordered moments may scatter more than the phonons do.", "It's in PBEsol since we don't run r²SCAN's linear response on magnets.", "The remaining notes are on the crystal's structure and ground state.", "r²SCAN can make the volume of a compound of divalent Eu 5% too small. It also binds trivalent Eu too weakly, by about 0.6 eV for each Eu atom beyond its usual error, in our test against measurement."], "caution": "Some of these results are doubtful; see the notes after them.", "values": {"resistivity_300K_microohm_cm": 90, "resistivity_by_axis_300K_microohm_cm": {"a": 61, "c": 2700}, "current_weighted_mean_free_path_300K_nm": 3.7, "size_of_the_currents_spin_polarisation_percent": 0, "carriers_by_spin": {"each": {"plasma_energy_eV": 1.2, "states_at_fermi_level_per_eV_per_atom": 0.39, "electron_phonon_coupling_lambda": 0.2, "transport_electron_phonon_coupling": 0.22}}}, "structure": {"cell": {"a": 4.145, "c": 21.399}, "sites": [["Tl", "3a", 0, 0, 0], ["Eu", "3b", 0, 0, 0.5], ["S", "6c", 0, 0, 0.2362]], "relaxed_in": "r²SCAN+rVV10", "starting_structure": "a calculated one from the Materials Project"}, "ground_state": {"method": "r²SCAN+rVV10", "program": "dft", "energy_above_hull_meV_per_atom": 34, "magnetic_order": "antiferromagnetic"}, "notes_on_the_results": {"notes": ["The ground state is a semimetal, whose bands overlap by under 0.5 eV, so the values depend strongly on where the functional puts the bands' edges. Two such crystals that we compared with measurements got only about a third of their measured resistivities.", "The values aren't for the structure given, but for the one to which it relaxes again in PBEsol without dispersion forces, where its volume is 3.3% smaller. The moments within its atoms' spheres are within 1% of the ground state's.", "The two spins conduct alike along every direction, so the current isn't polarised.", "Any mean free path isn't scaled to the converged plasma energies, and its convergence wasn't checked. With an eighth of the points on the mesh for the Fermi surface, the resistivity differs by up to 5%. For any spin that carries much of the current, the full mesh's density of states is within 3% of the converged one. The phonons' own mesh wasn't refined. At q = (0, 0, 0.75) and q = (0, 0.5, 0.25) in the reciprocal axes of the cell that is given, where a distortion would double the magnetic cell, the phonons are merely interpolated, so an instability there could be missed.", "The remaining notes are on the crystal's structure and ground state.", "Its Eu has a moment of about 6 μB, which marks it as trivalent, or nearly so. The real trivalent ion has no moment in its ground state, since its orbital moment, which is left out here, cancels its spin. r²SCAN+rVV10 also puts its one empty majority-spin 4f level at or just above the Fermi level, which closes any real gap or makes it far too narrow.", "r²SCAN puts europium's filled 4f states too high, which often closes a gap. In that functional the crystal's electrons nearly fill whole bands, so the real one may well be a semiconductor.", "r²SCAN+rVV10 can choose the wrong magnetic order in a metal."]}, "run_times": {"this_property": ["PBEsol single point (8 atoms, 49 k-points, spin-polarised): 11 s on 4 vCPUs (Intel Xeon).", "PBEsol relaxation, 2 runs (8 atoms, spin-polarised): 9 s (432 k-points, 4 steps) and 12 s (196 k-points, 6 steps) on 16 vCPUs (Intel Xeon).", "PBEsol DFPT electron–phonon coupling with its ground state and Boltzmann resistivity (8 atoms, 128 k-points, 16-point q-mesh, 3,456-point fine k- and q-mesh, spin-polarised): 47 min on 60 vCPUs (Intel Xeon).", "Together these used 47 vCPU-hours."]}}